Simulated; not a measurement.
{"formula": "ScNpBr6", "space_group": "C2/m", "property": "effective masses", "method": {"name": "r²SCAN+rVV10 without spin–orbit coupling or phonons, as the bare bands' conductivity masses, averaged over each edge's carriers at 300 K", "program": "The DFT code and BoltzTraP2 26.3.1"}, "notes": ["A carrier's mass is the harmonic mean over directions.", "The distance to the next band is the least at one k-point, among the states within 0.1 eV of the edge.", "A density-of-states mass is that of one band with both spins which would hold as many carriers.", "The moments are held in their order, which a real crystal may have lost at 300 K. Another order, even of nearly the same energy, can halve or double a heavy mass.", "In reality an actinide's 5f bands are much changed by spin–orbit coupling and by correlation, which are left out, so the figures for any edge that is made of them are only a rough guide.", "Coordinates of k are in the reciprocal axes of the conventional cell.", "The remaining notes are on the crystal's structure and ground state.", "A partly filled 5f shell has several states in r²SCAN, and a calculation can end in one that is up to 0.1 eV per atom above the lowest, with another gap and another ranking of the magnetic orders.", "The ground state's moments on neptunium are the spins alone, without the orbital moments that spin–orbit coupling brings. The real moments on neptunium, and their order, may be quite different, or they may vanish.", "r²SCAN puts the filled 5f levels of neptunium too high and the empty ones too low, so the real gap may be much wider than r²SCAN's, as it was by 1.5 to 2 eV in our tests of three dioxides.", "With spin–orbit coupling a gap in r²SCAN+rVV10 is usually too narrow, so it needn't be nearer the real one than the gap without.", "r²SCAN+rVV10 can choose the wrong magnetic order, or give one to a crystal that really has none."], "caution": "Some of these results are doubtful; see the notes after them.", "structure": {"cell": {"a": 6.888, "b": 11.564, "c": 6.813, "beta": 107.2}, "sites": [["Sc", "2a", 0, 0, 0], ["Np", "2d", 0, 0.5, 0.5], ["Br", "4i", 0.2473, 0, 0.7673], ["Br", "8j", 0.2235, 0.1625, 0.236]], "relaxed_in": "r²SCAN+rVV10", "starting_structure": "a calculated one from the Alexandria database"}, "values": {"electron_mass_mₑ": 1.3, "electron_masses_by_direction_mₑ": {"at 2° from [101]": 0.61, "along b": 1.9, "along [10−1]": 7.2}, "electron_mass_within_layers_mₑ": 1.1, "electron_density_of_states_mass_mₑ": 1.3, "effective_density_of_conduction_states_at_300_K_per_cm3": 3.9e+19, "conduction_bottom_at": "zone-boundary point k = (0, 1, 0)", "distance_to_the_next_conduction_band_of_its_spin_eV": 0.07, "distance_to_the_conduction_bottom_of_the_other_spin_eV": 0.16, "hole_mass_mₑ": 3.8, "hole_masses_by_direction_mₑ": {"at 3° from [10−1]": 1.7, "at 4° from [101]": 7.4, "along b": 15}, "hole_mass_within_layers_mₑ": 2.8, "hole_density_of_states_mass_mₑ": 2.5, "effective_density_of_valence_states_at_300_K_per_cm3": 1e+20, "valence_top_at": "Γ", "distance_to_the_next_valence_band_of_its_spin_eV": 0.05, "distance_to_the_valence_top_of_the_other_spin_eV": 1.65}, "ground_state": {"method": "r²SCAN+rVV10", "program": "dft", "energy_above_hull_meV_per_atom": 79, "magnetic_order": "ferromagnetic", "kind_of_order_is_decided_in_this_method": false}, "notes_on_the_results": {"notes": ["The gap of these bands, 1.46 eV, is well under HSE06's, 2.74, so their edges may be other states than the real ones, or have other shapes.", "The remaining notes are on the crystal's structure and ground state.", "The magnetic order is undecided, since the lowest states are too close to rank with confidence.", "The gap depends on the order: in r²SCAN+rVV10 and on the same k-points, another state, with opposed spins and no net moment, has a gap that is 0.14 eV wider."], "on_the_method": {"known_error": "We have no test on magnets or on bands as narrow as its holes', whose masses depend strongly on the functional, and whose real carriers often hop as small polarons."}}, "run_times": {"this_property": ["r²SCAN+rVV10 single point with band energies, 5 runs (8 atoms, 192 k-points, spin-polarised): from 38 s (bands at 65 k-points) to 2.3 min (bands at 264 k-points) on 16 vCPUs, summing to 5.4 min.", "BoltzTraP2, band interpolation and Boltzmann transport (8 atoms, 11 bands, 587 irreducible k-points): 13 s on 4 vCPUs (AMD EPYC).", "Together these used 88 vCPU-minutes."]}}